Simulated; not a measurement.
{"material": "amorphous Al₅₉Si₄₁ oxide", "family": "silicate glasses and oxynitrides", "design": {"base": "Al", "second": "Si", "second_percent": 41, "third": null, "third_percent": 0, "fourth": null, "fourth_percent": 0, "nitrogen": 0}, "nominal_atomic_percent": {"Al": 21.81, "O": 63.03, "Si": 15.16}, "method": "One cell of this glass, which learned potentials quenched from the melt and DFT then relaxed. One cell's values scatter about the glass's. Springs kept the hot anions from pairing. So fast a quench leaves more disorder than a real glass has, and the composition may really crystallise or unmix. VASP then calculated the cells in r²SCAN+rVV10 at one k-point, without spin. A cell counts as relaxed if no force is over 0.15 eV/Å. A learned potential proposes how the ions follow a strain or a field, and directions in which it slides are pinned. That can leave one cell's modulus a fifth too high. The moduli are Voigt's averages, an upper bound. Neighbours are counted within 1.32 times the cation's usual distance to its three nearest anions, and their means are over the cations. The mean bond length averages each kind of bond's median. The formation energy is from the elements' crystals and molecules, whose runs had their own cutoff and k-meshes, with no correction. The electrons' responses are plain r²SCAN's. The spectrum is of independent electrons on a finer mesh, with the empty bands raised by HSE06's shift. Tauc's line is fitted where α is 30,000 to 200,000 per cm, and no gap is given where it ends well below the cells' lowest transitions. The index is at 633 nm, from ε∞ in a finite field, with that spectrum's dispersion.", "check_against_measurements": {"summary": "Against measurements on dense films and bulk glasses of oxides and oxynitrides, this method's mean error, and its root-mean-square error in a change, were: density 1% low and 5% (45 cases); Young's modulus 18% low and 21% (29 cases); index 1% high and 3% (34 cases); dielectric constant κ 3% low and 37% (76 cases); Tauc gap 13% low and 23% (31 cases, and 1 with no value). Over amorphous materials of all sorts, they were 1% high and 2% for 50 bond lengths, and 1% high and 13% for 53 coordination numbers. No formation energy or thermal conductivity was compared.", "properties": {"density": {"bar": "met", "least_change_taken_as_resolved": "12%"}, "Young's modulus": {"bar": "missed, with an error in a change of 21% (23% among films), against a bar of 11% and 64% for predicting no change", "least_change_taken_as_resolved": "26%"}, "refractive index": {"bar": "missed, with an error in a change of 4.1% among films, against a bar of 3.5% and 19% for predicting no change", "least_change_taken_as_resolved": "7%"}, "dielectric constant κ": {"bar": "missed, with an error in a change of 37% (45% among films), against a bar of 15% and 90% for predicting no change", "least_change_taken_as_resolved": "45%"}, "Tauc gap": {"bar": "missed, with an error in a change of 23%, against a bar of 9% and 39% for predicting no change", "least_change_taken_as_resolved": "26%"}, "mean bond length": {"bar": "missed, with an error in a change of 2.7% among films, against a bar of 2% and 22% for predicting no change", "least_change_taken_as_resolved": "4%"}, "mean coordination number": {"bar": "missed, with an error in a change of 13% (15% among films), against a bar of 10% and 69% for predicting no change", "least_change_taken_as_resolved": "17%"}}}, "atoms_in_the_cell": {"Al": 22, "O": 63, "Si": 15}, "density_g_per_cm3": 2.704, "youngs_modulus_gpa": 92.74, "mean_coordination": 4.27, "mean_bond_length_angstrom": 1.735, "formation_energy_ev_per_atom": -3.058, "static_dielectric_constant": 6.596, "refractive_index": 1.578, "tauc_gap_ev": 6.059, "bulk_modulus_gpa": 58.355, "shear_modulus_gpa": 37.543, "electronic_dielectric_constant": 2.459, "hse06_gap_between_levels_at_gamma_ev": 6.079, "failures": [], "structure_from_the_learned_potential": {"cubic_cell_side_angstrom": 10.779, "positions_angstrom": {"Al": [[10.04, 8.878, 9.522], [5.324, 6.657, 0.233], [5.049, 4.592, 9.203], [2.665, 1.736, 4.453], [1.659, 4.108, 2.267], [2.422, 8.88, 8.746], [10.572, 6.107, 0.448], [5.856, 8.839, 2.605], [3.419, 6.935, 2.288], [4.571, 8.034, 5.182], [0.492, 3.485, 0.085], [1.286, 0.518, 10.477], [7.258, 0.901, 5.622], [2.584, 1.221, 7.394], [3.652, 1.71, 9.826], [3.243, 10.427, 1.857], [4.713, 2.988, 5.616], [7.777, 7.528, 3.886], [8.001, 10.464, 10.053], [5.392, 10.492, 8.43], [5.579, 1.18, 3.068], [0.857, 1.224, 2.495]], "O": [[8.898, 9.125, 0.157], [0.148, 3.045, 5.706], [2.389, 3.724, 0.639], [6.819, 0.506, 4.032], [5.679, 2.445, 1.857], [5.034, 2.778, 10.066], [0.678, 7.462, 1.088], [7.888, 2.675, 8.334], [10.183, 7.534, 6.878], [5.144, 6.472, 9.17], [6.737, 7.67, 10.719], [6.112, 8.316, 4.308], [10.283, 7.14, 9.35], [3.328, 4.566, 9.132], [1.024, 5.294, 10.118], [6.334, 10.589, 9.849], [2.765, 8.617, 2.149], [2.736, 5.315, 2.889], [1.788, 7.42, 8.046], [8.731, 9.67, 8.559], [6.877, 8.041, 7.715], [0.66, 9.886, 9.474], [0.36, 5.187, 7.436], [9.919, 3.495, 9.813], [0.615, 1.823, 0.801], [9.437, 7.888, 4.209], [4.429, 1.868, 4.229], [6.353, 2.422, 6.14], [8.94, 6.511, 0.901], [5.855, 4.266, 7.736], [1.841, 0.71, 5.662], [8.819, 3.338, 4.095], [3.635, 6.957, 4.167], [4.482, 4.547, 4.899], [6.66, 10.537, 7.031], [7.639, 5.822, 4.073], [3.144, 0.601, 0.317], [8.888, 1.384, 5.866], [8.069, 4.473, 6.324], [4.203, 0.951, 8.283], [2.255, 10.095, 7.462], [7.562, 8.373, 2.281], [8.688, 9.367, 6.003], [2.68, 8.705, 10.452], [0.698, 9.145, 5.36], [1.952, 1.654, 9.095], [3.454, 9.367, 5.26], [1.685, 2.789, 3.348], [3.404, 6.226, 0.518], [4.753, 7.078, 6.593], [10.119, 5.389, 4.998], [2.396, 0.504, 3.108], [5.687, 4.862, 0.237], [4.473, 8.933, 8.413], [1.087, 10.197, 1.214], [0.134, 4.587, 1.523], [1.911, 5.12, 5.374], [3.191, 2.537, 6.326], [10.36, 1.224, 3.653], [7.557, 3.115, 0.132], [4.982, 10.359, 2.313], [8.969, 1.069, 10.177], [5.077, 7.408, 1.877]], "Si": [[5.317, 7.567, 7.987], [3.219, 5.403, 4.505], [0.343, 6.725, 7.962], [9.784, 2.189, 4.803], [0.45, 4.634, 5.906], [2.052, 9.88, 5.832], [6.017, 3.243, 0.536], [1.647, 8.681, 0.916], [7.136, 3.495, 7.179], [8.611, 4.787, 4.801], [8.615, 2.589, 9.798], [2.598, 5.069, 10.443], [8.066, 7.818, 0.793], [7.765, 9.319, 7.304], [10.021, 8.46, 5.562]]}}, "structure_relaxed_by_dft": {"cubic_cell_side_angstrom": 10.75, "positions_angstrom": {"Al": [[10.006, 8.853, 9.481], [5.301, 6.654, 0.242], [5.033, 4.587, 9.188], [2.65, 1.726, 4.422], [1.64, 4.085, 2.266], [2.403, 8.865, 8.74], [10.536, 6.087, 0.463], [5.855, 8.826, 2.608], [3.394, 6.933, 2.28], [4.574, 8.013, 5.174], [0.485, 3.479, 0.076], [1.253, 0.53, 10.436], [7.241, 0.894, 5.62], [2.569, 1.239, 7.369], [3.633, 1.716, 9.806], [3.279, 10.406, 1.845], [4.7, 2.981, 5.583], [7.775, 7.501, 3.869], [7.973, 10.435, 10.031], [5.37, 10.475, 8.408], [5.588, 1.186, 3.066], [0.84, 1.14, 2.454]], "O": [[8.88, 9.098, 0.153], [0.161, 3.014, 5.693], [2.374, 3.722, 0.634], [6.819, 0.492, 4.026], [5.694, 2.461, 1.879], [5.011, 2.784, 10.059], [0.661, 7.444, 1.115], [7.869, 2.634, 8.295], [10.169, 7.502, 6.854], [5.116, 6.46, 9.159], [6.71, 7.669, 10.685], [6.116, 8.284, 4.305], [10.241, 7.116, 9.327], [3.312, 4.554, 9.102], [1.014, 5.301, 10.09], [6.308, 10.583, 9.83], [2.74, 8.627, 2.163], [2.707, 5.314, 2.878], [1.79, 7.394, 8.043], [8.695, 9.637, 8.532], [6.852, 8.001, 7.685], [0.652, 9.865, 9.437], [0.358, 5.152, 7.426], [9.9, 3.492, 9.758], [0.604, 1.83, 0.793], [9.443, 7.859, 4.168], [4.418, 1.848, 4.215], [6.334, 2.416, 6.119], [8.9, 6.476, 0.897], [5.86, 4.273, 7.735], [1.836, 0.712, 5.645], [8.801, 3.302, 4.081], [3.627, 6.953, 4.153], [4.489, 4.535, 4.851], [6.634, 10.504, 7.008], [7.629, 5.795, 4.043], [3.117, 0.599, 0.316], [8.875, 1.36, 5.87], [8.061, 4.458, 6.305], [4.187, 0.968, 8.262], [2.258, 10.076, 7.451], [7.55, 8.351, 2.276], [8.665, 9.315, 5.975], [2.643, 8.71, 10.45], [0.718, 9.11, 5.34], [1.934, 1.663, 9.072], [3.478, 9.359, 5.254], [1.669, 2.768, 3.338], [3.392, 6.225, 0.517], [4.719, 7.046, 6.58], [10.109, 5.358, 4.97], [2.401, 0.488, 3.087], [5.678, 4.867, 0.248], [4.456, 8.916, 8.404], [1.001, 10.194, 1.227], [0.124, 4.574, 1.516], [1.921, 5.111, 5.375], [3.182, 2.545, 6.301], [10.34, 1.176, 3.647], [7.545, 3.116, 0.114], [5.004, 10.346, 2.292], [8.961, 1.058, 10.143], [5.054, 7.412, 1.879]], "Si": [[5.289, 7.543, 7.971], [3.217, 5.395, 4.486], [0.346, 6.689, 7.951], [9.771, 2.152, 4.791], [0.462, 4.604, 5.893], [2.063, 9.856, 5.821], [6.014, 3.254, 0.546], [1.601, 8.686, 0.947], [7.119, 3.484, 7.16], [8.598, 4.758, 4.778], [8.599, 2.578, 9.755], [2.586, 5.068, 10.41], [8.044, 7.796, 0.786], [7.739, 9.28, 7.273], [10.011, 8.423, 5.533]]}}, "run_times": ["melt and quench on the learned potential PET-MAD-S 1.6 (with VASP's single points, to correct its pressure), 4 runs (100 atoms): 6,080 to 8,054 s each on 4 vCPUs (AMD EPYC).", "r²SCAN+rVV10 relaxation in VASP, 6 runs (100 to 103 atoms): 155 to 364 s each on 16 vCPUs (AMD EPYC).", "r²SCAN response to a field in VASP, 4 runs (100 to 103 atoms): 439 to 1,642 s each on 16 vCPUs (AMD EPYC, Intel Xeon).", "r²SCAN+rVV10 force constants in VASP, 4 runs (100 to 103 atoms): 349 to 525 s each on 16 vCPUs (AMD EPYC, Intel Xeon).", "r²SCAN+rVV10 elastic constants in VASP, 6 runs (100 to 103 atoms): 542 to 925 s each on 16 vCPUs (AMD EPYC).", "HSE06 levels in VASP, 4 runs (100 to 103 atoms): 79 to 111 s each on 16 vCPUs (AMD EPYC, Intel Xeon).", "r²SCAN optical spectrum in VASP, 4 runs (100 to 103 atoms): 299 to 485 s each on 16 vCPUs (AMD EPYC).", "melt and quench on the learned potential PET-MAD-S 1.6, 2 runs (100 to 103 atoms): 3,908 to 9,399 s each on 4 vCPUs (AMD EPYC, Intel Xeon)."]}